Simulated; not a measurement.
{"step": "SiH3F* → SiH3* + F*", "face": "CoSi₂(110)", "about": "Part of a network of reactions for the thermal atomic layer deposition of CoSi2 on itself. The slab was cut from the crystal at rev-vdW-DF2's lattice (a = 5.349 Å), and is 7.6 Å thick, with its lowest 60% of atoms held and Co and Si outermost. In rev-vdW-DF2 its surface energy is 16% above that of the lowest face that was tried, (111), at chemical potentials midway between those of the film's equilibria with its two neighbouring solids. In rev-vdW-DF2's tests of this slab with Cl, CO and an adatom, a finer k-mesh than the energies' moved an energy of adsorption by up to 0.03 eV (1.8%), a wider cell (where the site was the same) by 0.02 eV (1.3%), and more held layers by 0.03 eV (1.8%), where the percentages are of those energies' mean size.", "method": "Plane-wave PAW DFT in our DFT code. rev-vdW-DF2 made the structures and vibrations, from starts that learned potentials proposed, and r²SCAN+rVV10, optB88-vdW and RPBE are single points on those structures. optB88-vdW is close kin to rev-vdW-DF2, so their agreement shows little, and RPBE has no dispersion, so it binds large fragments too weakly. A star marks what is adsorbed. Each fragment is alone in its cell on a clean face, where a film that grows is crowded and rough. Energies are electronic, with no zero-point energy unless they say so. The slab is Co30Si60, with its lowest 54 atoms held, in a cell of 1.21 nm² by 25 Å, with a dipole correction. Its k-mesh is 2×2 shifted for structures and 3×3 shifted for energies, which are extrapolated from a Gaussian smearing of 0.2 eV. Each energy had a search for lower electronic states. rev-vdW-DF2's also tested for a magnet, and the other methods have spin only where it found one. Wavenumbers are with the slab held still, so by the reduced mass the stretch of a bond to one of its atoms is too low, by up to about half where that atom is much the lighter. Reactants and products are each at their lowest found, and apart, from runs that aren't among those timed here. For a metal complex that any cycle doses, a whole silane, H2, O2, O3 and N2O, that is only among the forms in which it lands from the gas. Free molecules and solids were relaxed in rev-vdW-DF2 too, in cells and meshes of their own, and each method has one cutoff for them and the slab. Atoms count as bonded within 1.22 times the sum of their covalent radii plus 0.1 Å, and hollows of different stacking aren't told apart.", "search": "The learned potential PET-MAD began 36 scans and 80 guesses with the bonds half made, and refined the lowest, which it also tried at 24 other places. Another learned potential climbed from 32 copies of the lowest tops. DFT tried 2 of the lowest paths, and a lower one may exist. Moves between sites and conformers are taken to be faster than the step. One calculator jumped between all these structures, which is the likely cause of any warning on its trajectory's energy.", "known_errors": ["Against 15 barriers of small molecules on Ru, Rh, Ir and NiAl, derived from measurements (three are those of functionals that match molecular beams, one of them RPBE), the mean absolute error was 0.41 eV (46% of the mean size) in rev-vdW-DF2, 0.50 (55%) in r²SCAN+rVV10, 0.35 (39%) in optB88-vdW and 0.16 (18%) in RPBE. On average rev-vdW-DF2 put the 7 from the gas 0.56 eV (77%) too low, the 5 splittings on the surface 0.29 eV (31%) too low and the 3 recombinations 0.28 eV (22%) too high. In rev-vdW-DF2, 29 differences between them of over 0.2 eV (0.87 on average) were 58% off, and 86% had the right sign. So rev-vdW-DF2 missed our pass mark (0.2 eV and 25%, with differences under 50% off and 85% right in sign). RPBE met it. Trends between faces are barely tested. No measured case had a halogen, a precursor or a large ligand, or was on Mo or a silicide.", "A random 162 steps were searched again on PET-MAD alone, about three times as hard and from another seed. In rev-vdW-DF2 its top was over 0.1 eV lower (about 14% of a typical barrier) in 24, and that much higher in 11. Only 10 of the lower ones were converged saddles that lead to the products, and those were at most 0.5 eV lower.", "As a test of the program alone, VASP made r²SCAN+rVV10 single points on the same structures for 1099 steps of smaller fragments without spin. Its barriers differed from our DFT code's by a mean 0.004 eV (0.6% of their mean size), and by at most 0.03."], "outcome": "On the lowest proposed path DFT couldn't converge this step's saddle, so the barrier is only an estimate, which may be too high or too low. The top is no stationary point: DFT relaxed it with its reacting coordinates held where PET-MAD's path was highest, and with springs on any other bond within the adsorbate that was about to part. Its distances from the slab were held too, as a first relaxation slid away from that point or was otherwise unsound. ", "in_rev-vdW-DF2": {"apart": {"F*": "F to 1 Si", "SiH3*": "Si to 1 Co and 1 Si; H to 1 Co"}, "at_the_top": {"bonds_to_the_slab_Å": "none, and the nearest contact is 2.82 Å", "own_bonds_Å": {"F1–Si2": 1.62, "Si2–H3": 1.49, "Si2–H4": 1.49, "Si2–H5": 1.49}, "bader_charge_e": -0.05, "bader_charges_e": {"F1": -0.88, "Si2": 2.81, "H3": -0.66, "H4": -0.65, "H5": -0.66}, "work_function_eV": {"clean": 5.09, "with_it": 4.83}, "largest_move_of_a_slab_atom_Å": 0.14, "wavenumbers_cm-1": "20i 30 59 69 97 189 678 687 802 901 924 933 2131 2169 2185", "structure_Å": "F1 0.00 0.00 2.75; Si2 1.41 0.51 3.36; H3 1.74 1.84 2.76; H4 1.22 0.62 4.83; H5 2.47 -0.48 3.02"}}, "notes": ["SiH3F* has no energy, as it relaxed to SiH2F* + H*."], "doubts": ["Some of these results are doubtful; see the notes after them."], "notes_on_the_results": {"doubts": ["On PET-MAD the molecule broke as it landed in 26 of 40 tries, so it probably also has a faster way to split than this one."]}, "run_times": ["a search for a fragment's poses with the learned potential PET-MAD (95 atoms): 763 s on 16 vCPUs (Intel Xeon).", "a search for a step's saddles with the learned potential PET-MAD (95 atoms): 6,128 s on 16 vCPUs (Intel Xeon).", "rev-vdW-DF2 search for a saddle and its ends in our DFT code, with the learned potential PET-MAD choosing the steps, 3 runs (95 atoms): 354 to 4,436 s each on 16 vCPUs (AMD EPYC, Intel Xeon).", "rev-vdW-DF2 relaxation of a slab in our DFT code (90 atoms): 25 s on 16 vCPUs (AMD EPYC).", "rev-vdW-DF2 single point on a slab in our DFT code, with a search for lower electronic states, 3 runs (90 to 95 atoms): 59 to 470 s each on 16 vCPUs (AMD EPYC, Intel Xeon).", "r²SCAN+rVV10 single point on a slab in our DFT code, with a search for lower electronic states, 2 runs (90 to 95 atoms): 132 to 160 s each on 16 vCPUs (AMD EPYC).", "optB88-vdW single point on a slab in our DFT code, with a search for lower electronic states, 2 runs (90 to 95 atoms): 41 to 154 s each on 16 vCPUs (AMD EPYC, Intel Xeon).", "RPBE single point on a slab in our DFT code, with a search for lower electronic states, 2 runs (90 to 95 atoms): 38 to 43 s each on 16 vCPUs (AMD EPYC, Intel Xeon).", "searches for saddles and their ends with a learned potential, and not DFT (95 atoms): 15 s on one shared H100.", "rev-vdW-DF2 relaxation of a held top in our DFT code, with the learned potential PET-MAD choosing the steps, 2 runs (95 atoms): 133 to 221 s each on 16 vCPUs (AMD EPYC, Intel Xeon).", "rev-vdW-DF2 force constants of an adsorbate by finite differences in our DFT code (95 atoms): 581 s on 16 vCPUs (Intel Xeon)."]}